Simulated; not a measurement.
{"series": "Scattering at RhAl(110), with one point defect in a cell", "what_changes": "the defect", "about": "These values are gathered from the members' own records, and the series may have further members that aren't given here. A pair of members is compared in the methods that have both. The methods disagree on it if two put it in opposite orders, each by more than any stated margin, and it's otherwise too close to tell if one is within that margin. Signs are counted likewise. A percentage is null where the mean size is within the margin. Agreement between methods doesn't show that they're right.", "quantities": [{"quantity": "drift_lost", "methods_and_checks": ["Plane-wave PAW DFT in the DFT code gave the probabilities with which the face reflects each Bloch state at the Fermi level of a half-infinite crystal into each other one. Boltzmann's equation then gave what that costs a current along the face, with the crystal's own band velocities and one mean free path for all states. Nothing is fitted. Structures were relaxed in r²SCAN (with rVV10 under a sheet), in cells about 1 nm wide, but for steps and ordered layers. A learned potential first relaxed any defects and roughness, and annealed or melted any cover that was laid at random, which may have ordered. All methods share those structures. Faces and their endings were chosen by their geometry, and not by their energies. drift_lost is 0 for a face that keeps every electron's velocity along it, and 1 for a diffuse one, and it passes 1 where electrons are turned back. One minus it is the specularity that gives a thick film the same resistivity under Fuchs' boundary condition on this crystal's own Fermi surface. That isn't the one that the free-electron formula would fit, nor the share that keeps its wavevector. The added resistivity times the thickness is for one such face on a film that is much thicker than the mean free path, and doesn't depend on that path. Both are means over the current's directions in the face, unless one is named. A point defect's cross-section is the rise in drift_lost over the flat bare face's, times the area for each defect. The atoms are frozen. Left out are roughness on scales beyond the cell, any conduction by surface states or by a covering layer itself, collisions while an electron lingers at the face, and a thin film's own quantised bands. This method missed its lab check. The main method differed from 14 measured rises in resistivity of thin single-crystal films, of 6 elemental metals, by a factor of 1.8 on average (all too low), with a guessed roughness or cover and the other face diffuse. In the one magnet it was over fourfold too low. It differed from 12 measured effects of covering or roughening a face by a factor of 2.0 on average, and on differences between one metal's covers did hardly better than predicting none. Nearly all of those measurements are from one laboratory. No compound has a firm check. Earlier calculations of scattering at faces missed too. For adsorbates in eight small cells, a cutoff of 570 eV, a thicker slab and a denser self-consistent mesh each moved drift_lost by at most 1.5%, four times the summed k-points by at most 3% (but one bare face's by 7%), and a deeper and finer relaxation by at most 6%. Cells 1.5 times as wide moved it by at most 3% for four rough faces and by +13% for an oxidised one, and raised four lone adsorbates' cross-sections by 0 to 23%. A smearing of 0.2 eV can itself change a face's reflections. Quantum wave packets, in tight-binding models fitted to DFT, were run on wide unrelaxed films 4 to 10 nm thick, with a lifetime of 15 fs. Their rise over the bulk's resistivity was the following multiple of this model's for the same finite film: 1.07 to 1.4 for rough Cu(111) and Cu(100), 1.4 to 1.6 for rough Rh(111), 1.6 to 2.4 for rough Mo(100), 0.8 to 0.9 for flat Cu(111), 1.2 to 1.3 for flat Rh(111), and 1.6 to 1.9 for flat Mo(100). On flat Cu(100) they gave a rise of 2 to 4%, where this model gives under 0.5%."], "members": [{"member": "flat and bare", "r²SCAN": 0.102, "PBEsol": 0.102, "LAK": 0.1}, {"member": "one adsorbed Al in the cell", "note": "It has one in each 100 Å². Its own record has a doubt.", "r²SCAN": 0.223, "PBEsol": 0.208, "LAK": 0.225}, {"member": "one adsorbed C in the cell", "note": "It has one in each 100 Å². Its own record has a doubt.", "r²SCAN": 0.425, "PBEsol": 0.464, "LAK": 0.411}, {"member": "one adsorbed Cl in the cell", "note": "It has one in each 100 Å². Its own record has a doubt.", "r²SCAN": 0.204, "PBEsol": 0.229, "LAK": 0.175}, {"member": "one adsorbed Co in the cell"}, {"member": "one adsorbed F in the cell", "note": "It has one in each 100 Å². Its own record has a doubt.", "r²SCAN": 0.213, "PBEsol": 0.258, "LAK": 0.169}, {"member": "one adsorbed H in the cell", "note": "It has one in each 100 Å². Its own record has a doubt.", "r²SCAN": 0.111, "PBEsol": 0.112, "LAK": 0.105}, {"member": "one adsorbed N in the cell", "note": "It has one in each 100 Å². Its own record has a doubt.", "r²SCAN": 0.282, "PBEsol": 0.29, "LAK": 0.273}, {"member": "one adsorbed O in the cell", "note": "It has one in each 100 Å². Its own record has a doubt.", "r²SCAN": 0.33, "PBEsol": 0.318, "LAK": 0.329}, {"member": "one adsorbed Rh in the cell", "note": "It has one in each 100 Å². Its own record has a doubt.", "r²SCAN": 0.185, "PBEsol": 0.178, "LAK": 0.173}, {"member": "one adsorbed S in the cell", "note": "It has one in each 100 Å². Its own record has a doubt.", "r²SCAN": 0.319, "PBEsol": 0.311, "LAK": 0.344}, {"member": "one adsorbed Si in the cell", "note": "It has one in each 100 Å². Its own record has a doubt.", "r²SCAN": 0.227, "PBEsol": 0.227, "LAK": 0.253}, {"member": "one adsorbed Ta in the cell", "note": "It has one in each 100 Å². Its own record has a doubt.", "r²SCAN": 0.324, "PBEsol": 0.337, "LAK": 0.339}, {"member": "one adsorbed Ti in the cell", "note": "It has one in each 100 Å². Its own record has a doubt.", "r²SCAN": 0.367, "PBEsol": 0.344, "LAK": 0.353}, {"member": "one of its outermost Al atoms missing from the cell", "note": "It has one in each 100 Å². Its own record has a doubt.", "r²SCAN": 0.296, "PBEsol": 0.285, "LAK": 0.291}, {"member": "one of its outermost Rh atoms missing from the cell", "note": "It has one in each 100 Å². Its own record has a doubt.", "r²SCAN": 0.247, "PBEsol": 0.253, "LAK": 0.249}]}]}